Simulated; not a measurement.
{"material": "amorphous SiO₂/largely crystalline HfO₂ with an oxide layer of 75% Lu and 25% Al", "family": "dipole layers between amorphous silica and largely crystalline hafnia", "design": {"dopant": "Al", "codopant": "Lu", "share": 75}, "added_cations_1e14_per_cm2": {"Al": 1.81, "Lu": 5.44}, "method": "Learned potentials made this structure. NEP89 quenched the two films, and PET-MAD relaxed them, and then, with every mass set to 25 u, melted the middle of the stack at 5000 K, held it at 3200 K for 4.5 ps, cooled it to 1400 K in 9 ps and then to 100 K, and relaxed it. r²SCAN at 500 eV (PAW, Γ point, dipole correction) then relaxed it for up to 12 steps, towards 0.12 eV/Å. Atoms tagged 0 stayed where the potentials put them, and those tagged 2 moved as one body. The undoped stacks' and crystalline oxides' values were calculated beforehand in the DFT code, with the same PAW files. A threshold shift is the vacuum step of a blank, which is the same stack with a layer of HfO₂, less this stack's.", "check_against_measurements": "This method missed its check: for six elements, differences between mean shifts were 0.32 V off, where 0.25 was allowed and predicting no change gives 0.44. That supports a large change's direction, and not its size. The other quantities are unchecked. Measured with Al alone, in other stacks: +40 mV for each 10¹⁴/cm² (Suarez-Segovia et al., IEEE Electron Device Letters), and +0.12 V for 0.56 nm of its oxide (Zheng et al., IEEE Transactions on Electron Devices, 2022). No measured shift was compared for Lu.", "limits": "There is no silicon channel, gate metal or fixed charge, and the layer was put at the interface by hand. The potentials have no explicit long-range electrostatics. PET-MAD's energies favour large dipoles more than r²SCAN's do, so it probably exaggerates differences between layers. The slab's free faces can set its gap. The melt's height is fixed by an assumed volume for each oxide, which the added thickness mostly repeats.", "note": "This is one small glass. Its step scatters from glass to glass by 0.6 to 1.2 V, depending on the layer, so only the mean of many is a prediction. A state's shares are as the DFT code divides it among the atoms, and another division would give other shares.", "zero_of_the_shifts": "The blank only adds HfO₂ to HfO₂, which should shift nothing, yet its vacuum step lies 0.26 ± 0.05 V from that of the stack with no layer, for an unknown cause. So the zero of these shifts is unsure by about that much, and those from the blank were mostly more negative than the measured ones. This layer's mean shift is negative from the blank and positive from the stack with no layer, so the calculation doesn't show which way it moves a threshold.", "threshold_shift_of_all_cells_V": {"mean": -0.116, "standard_error": 0.075, "cells": 128, "mean_from_the_stack_with_no_layer": 0.149}, "r2SCAN": {"vacuum_step_hafnia_less_silica_eV": -2.343, "slab_gap_eV": 3.693, "highest_filled_state_shares": {"Si": 0.03, "O": 0.91, "Hf": 0.0, "Lu": 0.06, "Al": 0.0}, "lowest_empty_state_shares": {"Si": 0.0, "O": 0.42, "Hf": 0.57, "Lu": 0.01, "Al": 0.0}, "threshold_shift_V": 1.381, "largest_force_left_eV_per_angstrom": 0.1, "dopants": {"Al": {"effective_coordination_number": 4.4, "oxygen_bond_angstrom": 1.81, "share_of_its_oxygens_on_Si": 0.33, "share_of_its_oxygens_on_Hf": 0.56}, "Lu": {"effective_coordination_number": 4.81, "oxygen_bond_angstrom": 2.183, "share_of_its_oxygens_on_Si": 0.5, "share_of_its_oxygens_on_Hf": 0.58}}, "Si_O_Si_bridges": 40, "oxygens_on_one_Si": 16, "O_O_bonds": 0}, "structure_from_the_learned_potentials": {"cell_angstrom": [10.5, 10.5, 29.0], "elements": "Si O Si O O Si Si O Si O O O O Si O Si O O O O Si O Si O O Si Si Si O O O O Si O O Si O O O Si O O O Si O Si O O O O O O O Si Si O O O O O O O Si Si Si O Si O O Si O O Hf Hf Hf Hf Hf O O O Hf Hf O Hf Hf O O O O O O Hf O O O O O O Hf Hf O Hf O O O O O O Hf O O O Hf O Hf O Hf Hf O O O O O Hf O Hf O O O O O Hf Hf O Hf Hf O O O O O O O O O O O O Lu O Al O O O Lu O Lu Lu Lu O Lu O Al O", "tags": "11110010100100000000010111100001010100101010001010110011000111111111001122212222211122112112121211111212111212122212112122121212122112212111212211111111111111111111", "positions_angstrom": [[7.364, 4.841, 9.157], [2.929, 1.696, 12.337], [1.695, 7.557, 15.509], [7.198, 10.279, 12.945], [0.617, 8.298, 5.82], [5.634, 7.336, 8.501], [5.979, 3.853, 11.609], [6.863, 6.361, 8.95], [4.994, 1.587, 15.937], [8.092, 10.269, 7.896], [0.619, 5.64, 5.956], [5.03, 8.125, 9.75], [3.835, 1.949, 5.33], [0.667, 4.243, 6.786], [4.625, 6.351, 7.675], [8.202, 0.136, 6.302], [4.425, 3.103, 7.571], [7.179, 9.641, 5.49], [0.771, 4.534, 8.384], [8.822, 2.155, 8.531], [4.677, 1.736, 8.41], [6.394, 3.924, 10.038], [8.435, 2.931, 7.164], [2.363, 8.627, 9.728], [6.857, 4.69, 12.624], [3.353, 5.637, 11.267], [3.141, 0.914, 10.956], [1.352, 7.004, 6.416], [7.817, 1.752, 6.179], [5.42, 7.312, 5.328], [9.778, 3.491, 6.464], [8.8, 1.79, 12.543], [3.579, 0.453, 5.973], [8.725, 4.988, 10.009], [2.006, 3.444, 6.353], [3.714, 8.503, 10.615], [9.753, 10.49, 5.822], [1.272, 7.04, 8.049], [3.666, 7.215, 11.62], [5.799, 8.831, 5.895], [3.902, 9.972, 11.287], [2.869, 7.014, 5.867], [1.745, 0.588, 10.168], [7.788, 0.97, 8.945], [6.238, 1.427, 8.734], [0.658, 9.84, 6.318], [0.336, 6.259, 10.43], [2.009, 0.063, 5.763], [8.731, 7.024, 11.941], [0.725, 9.852, 7.927], [7.821, 0.482, 10.535], [6.169, 2.225, 11.97], [3.978, 0.544, 7.551], [3.627, 3.347, 6.176], [2.341, 5.144, 13.838], [10.357, 9.325, 10.408], [5.976, 8.555, 7.488], [4.214, 4.76, 5.577], [7.401, 4.099, 7.687], [9.759, 4.777, 12.506], [0.177, 9.695, 17.385], [3.996, 1.797, 9.883], [9.504, 5.756, 11.226], [1.277, 5.869, 9.182], [7.415, 1.178, 12.046], [3.999, 0.45, 16.423], [1.129, 9.709, 9.524], [1.706, 3.672, 14.16], [4.566, 9.791, 5.412], [4.319, 6.324, 6.072], [9.284, 8.368, 19.312], [2.772, 5.577, 9.751], [6.862, 4.461, 22.14], [9.449, 2.708, 23.238], [4.199, 9.71, 23.231], [5.973, 6.432, 19.266], [9.451, 9.708, 23.236], [8.302, 0.961, 23.664], [5.453, 6.209, 21.655], [2.731, 6.21, 21.851], [1.615, 4.461, 22.142], [9.857, 6.38, 19.809], [7.627, 6.76, 17.914], [9.562, 2.594, 19.564], [9.448, 6.207, 23.238], [5.493, 4.464, 23.615], [9.201, 4.558, 19.908], [5.682, 8.536, 15.759], [0.242, 7.963, 23.604], [2.749, 9.492, 18.525], [3.127, 4.322, 17.834], [1.615, 7.961, 22.135], [6.804, 8.091, 20.09], [8.301, 4.461, 23.666], [2.308, 9.064, 15.218], [0.242, 4.456, 23.612], [0.135, 7.931, 15.685], [1.555, 0.968, 20.041], [4.22, 9.365, 19.811], [2.323, 2.938, 19.069], [5.131, 6.414, 17.461], [6.864, 7.956, 22.136], [2.152, 5.232, 12.246], [2.728, 2.713, 21.854], [6.69, 0.889, 20.032], [7.923, 2.588, 18.365], [9.495, 9.461, 13.936], [0.204, 2.703, 21.656], [5.921, 2.592, 19.244], [7.983, 6.207, 21.844], [9.331, 0.479, 19.555], [5.449, 2.719, 21.655], [6.865, 0.961, 22.136], [2.728, 9.711, 21.843], [0.625, 9.782, 19.345], [5.491, 0.962, 23.603], [0.299, 10.164, 15.323], [7.674, 9.77, 19.164], [8.302, 7.954, 23.664], [0.492, 2.695, 18.286], [7.978, 2.712, 21.85], [3.052, 7.964, 23.662], [7.955, 9.524, 17.218], [4.199, 2.712, 23.241], [1.256, 7.843, 20.038], [1.613, 0.96, 22.137], [1.188, 1.221, 14.504], [3.052, 0.959, 23.662], [2.69, 7.201, 16.751], [0.201, 9.712, 21.651], [5.493, 7.961, 23.607], [7.624, 9.786, 15.0], [9.301, 7.894, 17.181], [3.051, 4.464, 23.672], [4.2, 6.211, 23.24], [3.991, 9.027, 16.737], [5.451, 9.706, 21.648], [5.44, 9.527, 18.343], [9.029, 0.759, 15.605], [6.267, 4.507, 19.835], [0.208, 6.206, 21.657], [6.54, 5.408, 15.512], [0.242, 0.956, 23.61], [7.975, 9.708, 21.854], [8.047, 7.655, 15.416], [1.727, 4.588, 20.048], [6.414, 0.999, 15.377], [4.083, 1.947, 19.244], [10.146, 2.967, 13.571], [4.126, 7.396, 19.68], [2.627, 2.139, 13.983], [3.801, 5.299, 14.42], [1.485, 6.365, 14.462], [5.623, 2.699, 17.038], [8.97, 9.125, 11.863], [0.155, 6.437, 18.034], [8.089, 5.563, 13.973], [2.419, 6.288, 18.704], [7.912, 2.455, 16.252], [8.889, 3.805, 14.995], [4.603, 4.654, 16.158], [4.494, 4.528, 11.543], [6.562, 6.976, 16.339], [4.102, 2.509, 14.946]]}, "structure_after_r2SCAN": {"cell_angstrom": [10.5, 10.5, 29.0], "elements": "Si O Si O O Si Si O Si O O O O Si O Si O O O O Si O Si O O Si Si Si O O O O Si O O Si O O O Si O O O Si O Si O O O O O O O Si Si O O O O O O O Si Si Si O Si O O Si O O Hf Hf Hf Hf Hf O O O Hf Hf O Hf Hf O O O O O O Hf O O O O O O Hf Hf O Hf O O O O O O Hf O O O Hf O Hf O Hf Hf O O O O O Hf O Hf O O O O O Hf Hf O Hf Hf O O O O O O O O O O O O Lu O Al O O O Lu O Lu Lu Lu O Lu O Al O", "tags": "11110010100100000000010111100001010100101010001010110011000111111111001122212222211122112112121211111212111212122212112122121212122112212111212211111111111111111111", "positions_angstrom": [[7.336, 4.832, 9.137], [2.842, 1.719, 12.255], [1.463, 7.629, 15.224], [6.97, 10.246, 12.779], [0.617, 8.298, 5.82], [5.634, 7.336, 8.501], [5.894, 3.816, 11.538], [6.863, 6.361, 8.95], [4.792, 1.634, 15.678], [8.092, 10.269, 7.896], [0.619, 5.64, 5.956], [5.017, 8.105, 9.762], [3.835, 1.949, 5.33], [0.667, 4.243, 6.786], [4.625, 6.351, 7.675], [8.202, 0.136, 6.302], [4.425, 3.103, 7.571], [7.179, 9.641, 5.49], [0.771, 4.534, 8.384], [8.822, 2.155, 8.531], [4.677, 1.736, 8.41], [6.33, 3.927, 9.984], [8.435, 2.931, 7.164], [2.345, 8.61, 9.722], [6.81, 4.6, 12.559], [3.316, 5.639, 11.216], [3.104, 0.904, 10.908], [1.352, 7.004, 6.416], [7.817, 1.752, 6.179], [5.42, 7.312, 5.328], [9.778, 3.491, 6.464], [8.58, 1.824, 12.546], [3.579, 0.453, 5.973], [8.712, 4.931, 9.961], [2.006, 3.444, 6.353], [3.689, 8.494, 10.612], [9.753, 10.49, 5.822], [1.272, 7.04, 8.049], [3.619, 7.207, 11.623], [5.799, 8.831, 5.895], [3.868, 9.971, 11.273], [2.869, 7.014, 5.867], [1.715, 0.572, 10.125], [7.788, 0.97, 8.945], [6.238, 1.427, 8.734], [0.658, 9.84, 6.318], [0.306, 6.272, 10.39], [2.009, 0.063, 5.763], [8.633, 6.978, 11.835], [0.725, 9.852, 7.927], [7.804, 0.461, 10.509], [6.006, 2.184, 11.862], [3.978, 0.544, 7.551], [3.627, 3.347, 6.176], [2.141, 5.2, 13.692], [10.326, 9.292, 10.37], [5.976, 8.555, 7.488], [4.214, 4.76, 5.577], [7.401, 4.099, 7.687], [9.717, 4.781, 12.438], [-0.084, 9.76, 17.122], [3.973, 1.793, 9.863], [9.476, 5.736, 11.15], [1.272, 5.87, 9.162], [7.261, 1.163, 11.971], [3.759, 0.486, 16.049], [1.114, 9.686, 9.506], [1.555, 3.736, 14.095], [4.566, 9.791, 5.412], [4.319, 6.324, 6.072], [9.027, 8.466, 19.048], [2.783, 5.612, 9.693], [6.556, 4.564, 21.828], [9.143, 2.811, 22.927], [3.892, 9.813, 22.92], [5.684, 6.542, 18.981], [9.145, 9.81, 22.924], [7.996, 1.064, 23.352], [5.146, 6.312, 21.344], [2.425, 6.313, 21.539], [1.309, 4.564, 21.831], [9.502, 6.424, 19.516], [7.403, 6.808, 17.699], [9.349, 2.661, 19.274], [9.142, 6.309, 22.926], [5.187, 4.566, 23.303], [8.899, 4.603, 19.647], [5.501, 8.604, 15.463], [-0.064, 8.066, 23.293], [2.476, 9.627, 18.209], [2.957, 4.438, 17.628], [1.309, 8.064, 21.823], [6.518, 8.193, 19.788], [7.995, 4.564, 23.355], [2.089, 9.114, 14.902], [-0.064, 4.559, 23.301], [-0.084, 8.002, 15.45], [1.252, 1.091, 19.742], [3.95, 9.53, 19.473], [2.074, 3.031, 18.765], [4.899, 6.567, 17.156], [6.558, 8.059, 21.825], [2.064, 5.168, 12.098], [2.422, 2.816, 21.543], [6.387, 0.96, 19.733], [7.671, 2.653, 18.131], [9.288, 9.507, 13.729], [-0.102, 2.806, 21.345], [5.653, 2.678, 18.961], [7.677, 6.31, 21.533], [9.071, 0.575, 19.263], [5.143, 2.822, 21.344], [6.559, 1.064, 21.825], [2.422, 9.814, 21.532], [0.374, 9.863, 19.054], [5.185, 1.065, 23.292], [0.072, 10.24, 15.083], [7.433, 9.859, 18.886], [7.996, 8.056, 23.352], [0.251, 2.794, 17.956], [7.671, 2.815, 21.538], [2.746, 8.067, 23.35], [7.707, 9.576, 16.96], [3.893, 2.815, 22.929], [1.008, 7.947, 19.741], [1.306, 1.063, 21.825], [1.002, 1.296, 14.32], [2.746, 1.062, 23.351], [2.42, 7.294, 16.501], [-0.106, 9.815, 21.339], [5.186, 8.064, 23.296], [7.387, 9.828, 14.784], [9.079, 7.954, 16.928], [2.745, 4.567, 23.36], [3.894, 6.314, 22.929], [3.781, 9.061, 16.41], [5.145, 9.809, 21.336], [5.172, 9.622, 18.008], [8.821, 0.83, 15.388], [5.961, 4.607, 19.539], [-0.099, 6.309, 21.346], [6.376, 5.431, 15.329], [-0.064, 1.059, 23.299], [7.668, 9.811, 21.543], [7.846, 7.679, 15.193], [1.418, 4.664, 19.749], [6.209, 1.06, 15.125], [3.811, 1.988, 18.959], [10.002, 2.971, 13.506], [3.852, 7.541, 19.364], [2.459, 2.208, 13.844], [3.578, 5.479, 14.294], [1.218, 6.428, 14.193], [5.394, 2.712, 16.817], [8.814, 9.091, 11.687], [-0.126, 6.487, 17.781], [8.004, 5.615, 13.838], [2.13, 6.398, 18.453], [7.698, 2.532, 16.012], [8.793, 3.896, 14.91], [4.435, 4.702, 15.941], [4.438, 4.53, 11.517], [6.355, 7.035, 16.086], [3.948, 2.648, 14.741]]}, "run_times": ["melt and quench of 2 cells with the learned potential PET-MAD, 64 runs (164 atoms): 2,341 to 5,345 s each on 4 vCPUs (AMD EPYC, Intel Xeon).", "r²SCAN relaxation, 128 runs (164 atoms): 129 to 1,800 s each on 16 vCPUs (AMD EPYC, Intel Xeon).", "HSE06 single point, 4 runs (164 atoms): 453 to 1,175 s each on 16 vCPUs (AMD EPYC, Intel Xeon)."]}